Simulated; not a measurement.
{"formula": "Au3In2Sn2", "space_group": "C2/m", "property": "Bader charges", "method": {"name": "r²SCAN, with Bader's analysis of the density", "program": "our DFT code", "known_error": "In our tests on over 100 crystals, our DFT code's and VASP's mean charges of an element differed by 0.01 e in the median, and by about 0.3 e at most, in perchlorates, where our DFT code's match a calculation with all the electrons."}, "notes": ["Sites are numbered by element in the order of the structure's list, and are given only where an element's atoms differ by 0.05 e or more.", "A Bader charge is not an oxidation state: in a salt it's usually smaller, and in an alloy it also counts how the atoms share the space.", "Our own script averages the atoms' charges, and gives any maximum of the density on a bond between two like atoms of a non-metal or metalloid to those atoms.", "Electrons between the atoms, as in an electride, count as an atom's unless the density has a maximum there.", "The values leave out spin–orbit coupling."], "structure": {"cell": {"a": 13.593, "b": 3.779, "c": 6.462, "beta": 90.9}, "sites": [["Au", "2a", 0, 0, 0], ["Au", "4i", 0.2541, 0, 0.3186], ["In", "4i", 0.3507, 0, 0.9222], ["Sn", "4i", 0.0944, 0, 0.6217]], "relaxed_in": "r²SCAN", "starting_structure": "a calculated one from the Alexandria database"}, "values": {"mean_charges_e": {"Au": -0.82, "In": 0.74, "Sn": 0.48}, "charges_of_unlike_sites_e": {"Au1": -0.86, "Au2": -0.79}, "mean_basin_volumes_Å3": {"Au": 24.9, "In": 20.1, "Sn": 25.5}}, "ground_state": {"method": "r²SCAN", "program": "our DFT code", "energy_above_hull_meV_per_atom": 79, "magnetic_order": "none"}, "run_times": {"this_property": ["Our DFT code, r²SCAN single point with Bader charges (7 atoms, 600 k-points): 18 s on 16 vCPUs (Intel Xeon)."]}}